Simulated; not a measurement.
{"formula": "Ca3Cu2O4Cl2", "space_group": "I4/mmm", "property": "phonon spectrum", "method": {"name": "harmonic phonons by finite displacements in r²SCAN", "program": "The DFT code for the forces and phonopy 4.13 for the interpolation, with our own scripts for the force constants and sums", "known_error": "In our tests of r²SCAN on magnetic insulators, mostly with a U, the highest optical frequency at Γ, without any longitudinal shift, was typically 1% from the measured one and at worst 35% (17 crystals), and the entropy, which lacks the spins' part, up to 22% too low (4)."}, "notes": ["The force constants are from frozen waves at 5 distinct wavevectors, on a superlattice that is at least 7 Å across.", "Its magnetic state has less symmetry than its space group, as has any distortion that comes with it, which can split modes, and where it makes two kinds of one named point, the softer is listed.", "The LO–TO splitting is from Born charges and ε∞ found by perturbation theory with PBEsol+U, on the crystal as relaxed in PBEsol+U, with a U of 7 eV on Cu, so the longitudinal modes and the highest frequency are less sure than the rest.", "The optical frequencies at Γ are without the shift of the longitudinal modes.", "On a superlattice under 10 Å across the displacements may be off by 5% or more, since it has few of the long waves on which they rest.", "The sums over the modes are given whether or not the crystal survives to each temperature, and leave out anharmonicity, thermal expansion and the spins' part.", "An instability between the calculated wavevectors could be missed, as could a weak one to a uniform strain.", "The Debye temperature is that of a Debye spectrum with the same mean frequency, and can lie far from the usual one, which rests on the sound waves.", "Wavevectors q are in the reciprocal axes of the conventional cell.", "The remaining notes are on the crystal's structure and ground state.", "r²SCAN can choose the wrong magnetic order, or give one to a crystal that really has none."], "caution": "Some of these results are doubtful; see the notes after them.", "values": {"has_imaginary_modes": false, "highest_frequency_cm-1": 664, "optical_frequencies_at_gamma_cm-1": [78, 78, 105, 105, 111, 152, 154, 154, 162, 162, 165, 175, 186, 186, 197, 209, 209, 256, 274, 303, 338, 338, 346, 346, 359, 424, 612, 612, 615, 615], "highest_longitudinal_frequency_at_gamma_cm-1": 662, "frequencies_at_zone_boundary_cm-1": {"q = (0, 0, 1)": [37, 37, 38, 55, 55, 100, 124, 124, 137, 137, 164, 166, 173, 173, 183, 183, 197, 209, 209, 223, 257, 274, 322, 338, 338, 346, 346, 425, 430, 612, 612, 615, 615], "q = (1/2, 1/2, 0)": [93, 123, 127, 130, 136, 163, 165, 167, 171, 174, 174, 187, 188, 188, 190, 190, 190, 193, 211, 217, 254, 267, 267, 319, 319, 337, 337, 444, 460, 461, 477, 612, 615], "q = (1/2, 0, 1/2)": [93, 115, 117, 132, 132, 138, 142, 148, 150, 171, 172, 176, 184, 197, 197, 221, 234, 236, 240, 261, 274, 283, 294, 305, 311, 316, 324, 391, 416, 554, 563, 595, 598]}, "dispersion_cm-1": {"(ζ, 0, 0)": {"ζ = 0": [0, 0, 0, 78, 78, 105, 107, 111, 152, 154, 154, 162, 165, 168, 175, 186, 186, 197, 209, 237, 256, 274, 303, 338, 346, 346, 359, 376, 424, 612, 612, 615, 662], "ζ = 1/2*": [92, 113, 126, 130, 132, 133, 145, 148, 150, 171, 172, 176, 184, 197, 197, 224, 229, 234, 245, 260, 275, 283, 294, 305, 311, 316, 324, 391, 415, 554, 563, 595, 598], "ζ = 1": [37, 37, 38, 55, 55, 100, 124, 124, 137, 137, 164, 166, 173, 173, 183, 183, 197, 209, 209, 223, 257, 274, 322, 338, 338, 346, 346, 425, 430, 612, 612, 615, 615]}, "(ζ, ζ, 0)": {"ζ = 0": [0, 0, 0, 78, 78, 105, 107, 111, 152, 154, 154, 162, 165, 168, 175, 186, 186, 197, 209, 237, 256, 274, 303, 338, 346, 346, 359, 376, 424, 612, 612, 615, 662], "ζ = 1/4*": [92, 106, 119, 120, 130, 131, 139, 150, 164, 169, 169, 175, 187, 198, 205, 208, 216, 225, 227, 241, 243, 269, 270, 283, 284, 290, 325, 411, 431, 548, 550, 629, 649], "ζ = 1/2": [93, 123, 127, 130, 136, 163, 165, 167, 171, 174, 174, 187, 188, 188, 190, 190, 190, 193, 211, 217, 254, 267, 267, 319, 319, 337, 337, 444, 460, 461, 477, 612, 615]}, "(0, 0, ζ)": {"ζ = 0": [0, 0, 0, 78, 78, 105, 105, 111, 154, 154, 162, 162, 163, 175, 186, 186, 197, 209, 209, 212, 256, 274, 322, 338, 338, 346, 346, 424, 435, 612, 612, 615, 615], "ζ = 1/2*": [22, 22, 26, 68, 68, 106, 114, 114, 145, 145, 163, 169, 169, 170, 185, 185, 197, 209, 209, 219, 256, 274, 322, 338, 338, 346, 346, 424, 433, 612, 612, 615, 615], "ζ = 1": [37, 37, 38, 55, 55, 100, 124, 124, 137, 137, 164, 166, 173, 173, 183, 183, 197, 209, 209, 223, 257, 274, 322, 338, 338, 346, 346, 425, 430, 612, 612, 615, 615]}}, "density_of_states": {"bin_width_cm-1": 40, "percent_of_modes": [0, 2, 7, 17, 18, 15, 8, 10, 4, 2, 4, 2, 1, 2, 2, 6, 1]}, "mean_frequency_cm-1": 260, "mean_frequency_by_element_cm-1": {"Ca": 194, "Cu": 229, "O": 377, "Cl": 155}, "debye_temperature_of_the_mean_frequency_K": 498, "widest_gap_cm-1": 0, "zero_point_energy_meV_per_atom": 48.3, "vibrational_free_energy_meV_per_atom": {"50 K": 48, "100 K": 46, "200 K": 34, "298 K": 13, "600 K": -92, "1000 K": -289}, "vibrational_entropy_J_per_K_mol_atoms": {"50 K": 1.3, "100 K": 6.3, "200 K": 16.8, "298 K": 24.8, "600 K": 40.8, "1000 K": 53.2}, "isochoric_heat_capacity_J_per_K_mol_atoms": {"50 K": 3.7, "100 K": 11.2, "200 K": 18.6, "298 K": 21.5, "600 K": 23.9, "1000 K": 24.6}, "isochoric_specific_heat_at_298_K_J_per_g_K": 0.618, "mean_on_site_force_constant_N_per_m": {"Ca": 98, "Cu": 248, "O": 158, "Cl": 54}, "rms_displacement_along_one_axis_at_298_K_Å": null, "rms_displacement_along_one_axis_at_0_K_Å": null, "rms_displacement_by_axis_at_298_K_Å": null}, "structure": {"cell": {"a": 3.841, "c": 21.506}, "sites": [["Ca", "2a", 0, 0, 0], ["Ca", "4e", 0, 0, 0.1457], ["Cu", "4e", 0, 0, 0.4293], ["O", "8g", 0, 0.5, 0.074], ["Cl", "4e", 0, 0, 0.2997]], "relaxed_in": "r²SCAN", "starting_structure": "a calculated one from the Materials Project"}, "ground_state": {"method": "r²SCAN", "program": "dft", "energy_above_hull_meV_per_atom": 0, "magnetic_order": "antiferromagnetic"}, "notes_on_the_results": {"notes": ["The zone's boundary is listed only where a wave doubles the cell. The softest mode there has 42% of its kinetic energy on Cu, 34% on Ca and 20% on O, and moves the atoms mostly perpendicular to c.", "The spectrum has no gap wider than 6 cm⁻¹.", "Every element moves unusually far, at least in one direction, so the interpolation may have made a sound branch too soft. So the displacements are unsettled and may be far off, and the sums at 50 to 200 K are less sure than the rest.", "The forces are those of its calculated antiferromagnetic order at 0 K.", "The dispersion's lines are in the reciprocal axes of the conventional cell, and run from Γ up to the wave that doubles the primitive cell. A point with * is interpolated, which is least sure for the lowest branches, and can make a real mode imaginary. At ζ = 0 the longitudinal modes have their shift for that direction. On a superlattice under 10 Å across, a low mode with * can be off by half or more, as one was in our test of HfVGe. The moments make some equivalent directions unlike. Each line is only one of those, and its indices don't say which. Here the interpolation may well make the lowest modes too soft.", "The remaining notes are on the crystal's structure and ground state.", "Without a U, the gap in r²SCAN of a compound with moments on an open d shell can be several times too narrow."]}, "run_times": {"this_property": ["r²SCAN single point, 49 runs (spin-polarised): from 22 s (22 atoms, 160 k-points) to 2.8 min (44 atoms, 80 k-points) on 16 vCPUs (AMD EPYC), summing to 64 min.", "PBEsol+U single point, 4 runs (22 atoms, spin-polarised): from 10 s (24 k-points, light settings) to 17 s (36 k-points) on 4 vCPUs (AMD EPYC), summing to 56 s.", "PBEsol+U single point (22 atoms, 128 k-points, spin-polarised): 10 s on 16 vCPUs (AMD EPYC).", "PBEsol+U search for the lowest filling of the orbitals, 2 runs (22 atoms, 15 k-points, spin-polarised, light settings): 9 to 16 s each on 4 vCPUs (AMD EPYC).", "PBEsol+U relaxation (22 atoms, 36 k-points, spin-polarised, 7 steps): 17 s on 16 vCPUs (AMD EPYC).", "PBEsol+U single point with band energies, 4 runs (22 atoms, 128 k-points, spin-polarised): from 12 s (bands at 8 k-points) to 24 s (bands at 79 k-points) on 16 vCPUs (AMD EPYC), summing to 69 s.", "PBEsol+U DFPT permittivity and Born charges with their ground state (22 atoms, 48 k-points, 120-point k-mesh for the density and further k-points of its own for the field's response, spin-polarised): 2.1 min on 16 vCPUs (AMD EPYC).", "phonopy, phonon spectrum and thermal properties from given force constants (11 atoms): 3 s on 4 vCPUs (AMD EPYC).", "phonopy, phonon density of states from given force constants (11 atoms): 2 s on 4 vCPUs (AMD EPYC).", "phonopy, phonon dispersion from given force constants (11 atoms): 1 s on 4 vCPUs (AMD EPYC).", "Together these used 18 vCPU-hours."]}}